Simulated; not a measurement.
{"formula": "SrTiO3", "space_group": "Imma", "property": "band gap under pressure", "method": {"name": "r²SCAN, from cells of slightly less and more volume with the shape and atoms relaxed, at 0 K", "program": "dft", "known_error": "In our tests of r²SCAN on nine mostly stiff crystals without moments, the gap's dE/d ln V was on average 1.0 eV from the measured one and its dE/dP 7 meV per GPa, though a soft crystal's error per GPa can be many times that."}, "notes": ["The remaining notes are on the crystal's structure and ground state.", "The gap in r²SCAN is typically 20 to 30% too narrow, by our tests."], "caution": "Some of these results are doubtful; see the notes after them.", "structure": {"cell": {"a": 5.522, "b": 7.805, "c": 5.53}, "sites": [["Sr", "4e", 0, 0.25, 0.5003], ["Ti", "4a", 0, 0, 0], ["O", "4e", 0, 0.25, 0.0228], ["O", "8g", 0.25, 0.5115, 0.25]], "relaxed_in": "r²SCAN", "starting_structure": "a calculated one from the Open Quantum Materials Database"}, "values": {"gap_slope_with_pressure_meV_per_GPa": 17.1, "gap_slope_with_log_volume_eV": -3.19, "least_direct_gap_slope_with_log_volume_eV": -3.19, "hydrostatic_bulk_modulus_GPa": 187}, "measured": ["The measured bulk modulus is 177 GPa, by resonant ultrasound spectroscopy, on a single crystal, for the crystal whose published structure has space group Pm-3m (Theuss et al., arXiv:2303.03473, 2023).", "Crystals usually soften as they warm, so a modulus that is measured at room temperature tends to lie below the true one at 0 K.", "Measured on SrTiO3 (perovskite, Pm-3m): bulk modulus 178.7 GPa (isothermal).", "Measured on SrTiO3 (Pm-3m): bulk modulus 174.1 GPa (adiabatic).", "Measured on SrTiO3 (cubic perovskite, Pm-3m): bulk modulus 173.3 GPa."], "ground_state": {"method": "r²SCAN", "program": "dft", "energy_above_hull_meV_per_atom": 0, "band_gap_eV": 2.31, "magnetic_order": "none"}, "notes_on_the_results": {"notes": ["With 2% less and more volume (steps of 0.02 in ln V), and the shape and atoms relaxed, the pressure changes by +3.90 and −3.57 GPa, which is a bulk modulus of 187 GPa. Each 1% of volume changes a by 0.34%, b by 0.36% and c by 0.30%.", "The r²SCAN gap changes by +63 meV when squeezed and by −64 meV when stretched, so dE/d ln V is −3.19 eV and dE/dP is 17.1 meV per GPa.", "The gap stays direct, so the least direct gap has nearly the same slope.", "Its elastic constants didn't settle whether the structure is mechanically stable, and these results are for it with its symmetry kept.", "The remaining notes are on the crystal's structure and ground state.", "The crystal's relaxation began in space group Pnma with 20 atoms in the primitive cell, and ended within 0.03 Å of the higher symmetry of space group Imma."]}, "run_times": {"this_property": ["r²SCAN relaxation in a fixed cell, 6 runs (10 atoms, 300 k-points): from 5 s (1 step) to 9 s (4 steps) on 16 vCPUs (AMD EPYC), summing to 42 s.", "r²SCAN single point with band energies, 3 runs (10 atoms): from 6 s (4×4×4 k-mesh, bands at 45 k-points) to 8 s (72 k-points, bands at 57 k-points) on 4 vCPUs (AMD EPYC), summing to 21 s.", "Together these used 13 vCPU-minutes."]}}